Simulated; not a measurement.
{"formula": "MgCO3", "space_group": "R-3c", "property": "relaxed structure and ground state", "method": {"name": "rev-vdW-DF2", "program": "VASP 6.6.1", "in_general": "The crystal is relaxed with density functional theory in VASP, a plane-wave PAW code, using rev-vdW-DF2, a nonlocal van der Waals functional, with spin. DFT starts from a learned potential's guess (PET-MAD or PET-OMat) where that lies near the starting structure, and from the starting structure too where the guess goes far. A few collinear magnetic orders are tried wherever a moment survives, and the relaxation keeps the starting symmetry unless such an order lowers it. All this is at 0 K, for perfectly ordered crystals, without zero-point energy, spin–orbit coupling or a Hubbard U. VASP gives the energies, forces and stresses, and our own optimiser moves the atoms and the cell, with the stress corrected for the finite cutoff."}, "structure": {"cell": {"a": 4.664, "c": 14.994}, "sites": [["Mg", "6b", 0, 0, 0], ["C", "6a", 0, 0, 0.25], ["O", "18e", 0.2774, 0, 0.25]], "relaxed_in": "rev-vdW-DF2", "starting_structure": "a measured one from the Crystallography Open Database", "before_relaxation": {"space_group": "R-3c", "cell": {"a": 4.635, "c": 15.019}, "sites": [["Mg", "6b", 0, 0, 0], ["C", "6a", 0, 0, 0.25], ["O", "18e", 0.2778, 0, 0.25]]}}, "values": {"volume_Å3_per_atom": 9.42, "density_g_per_cm3": 2.97, "formation_energy_eV_per_atom": -2.175, "band_gap_eV": 5.02, "least_direct_gap_eV": 5.63, "magnetic_order": "none"}, "measured": ["Measured at 297 K: a = 4.635 Å and c = 15.019 Å (Markgraf and Reeder, American Mineralogist 70, 590, 1985; COD 9000971). The relaxed volume is 1.1% larger. In the measured cell, the relaxed fractional coordinates put every atom within 0.01 Å of its measured place."], "notes_on_the_results": {"notes": ["Relaxed MgCO₃: space group R-3c, 10 atoms in the primitive cell, 9.42 Å³ per atom, 2.97 g/cm³", "Neighbours: Mg has 6 O at 2.11 Å [MgO₆ octahedron]. C has 3 O at 1.29 Å. O has 1 C at 1.29 Å and 2 Mg at 2.11 Å. The shortest Mg–Mg distance is 3.67 Å.", "Formation energy: −2.175 eV per atom, from hcp Mg (space group P6_3/mmc), graphite (space group P6_3/mmc) and O₂ molecules.", "Magnetism: no moments survive from a start with parallel spins.", "Band gap (rev-vdW-DF2): 5.02 eV, indirect, from a point near k = (0.31, 0.31, 0) to a point near k = (0, 0, 1.03). The least direct gap is 5.63 eV, at a point near k = (0.02, 0.02, 0.67). Here k is in the reciprocal axes of the conventional cell."]}, "run_times": {"this_calculation": ["VASP, rev-vdW-DF2 single point, 2 runs (10 atoms): 26 s (4×4×4 k-mesh, spin-polarised, light settings) and 31 s (245 k-points) on 16 vCPUs.", "The learned potential PET-OMat, finite-difference Hessian to precondition DFT's relaxation (10 atoms): 9 s on 4 vCPUs (AMD EPYC).", "VASP, rev-vdW-DF2 relaxation (10 atoms, 4×4×4 k-mesh, 3 steps): 40 s on 16 vCPUs (AMD EPYC).", "VASP, rev-vdW-DF2 single point with band energies (10 atoms, 108 k-points, bands at 132 k-points): 63 s on 16 vCPUs (AMD EPYC).", "Together these used 43 vCPU-minutes."]}}